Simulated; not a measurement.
{"formula": "PbSb2Te4", "space_group": "R-3m", "property": "band gap", "method": {"name": "HSE06, without phonons or spin–orbit coupling, but for the values that name the coupling", "program": "dft", "known_error": "In our tests on 56 compounds of Tl, Pb or Bi, HSE06 without spin–orbit coupling missed the measured gap by 0.5 eV on average, and was usually too wide."}, "notes": ["The change that spin–orbit coupling makes to the gap is from HSE06 made self-consistent with it.", "The gap with the coupling is the one to compare with measurement.", "In our tests on 16 gaps under 4 eV, HSE06 with the coupling was 0.2 eV narrower than measured on average, and it can be 1 eV narrower in an ionic crystal.", "Coordinates of k are in the reciprocal axes of the conventional cell."], "caution": "Some of these results are doubtful; see the notes after them.", "structure": {"cell": {"a": 4.363, "c": 42.3}, "sites": [["Pb", "3a", 0, 0, 0], ["Sb", "6c", 0, 0, 0.4265], ["Te", "6c", 0, 0, 0.132], ["Te", "6c", 0, 0, 0.2862]], "relaxed_in": "r²SCAN+rVV10", "starting_structure": "a calculated one from the Materials Project"}, "values": {"band_gap_eV": 0.61, "gap_type": "direct", "valence_top_at": "zone-boundary point k = (0, 0, 1.5)", "conduction_bottom_at": "zone-boundary point k = (0, 0, 1.5)", "least_direct_gap_eV": 0.61, "band_gap_with_spin_orbit_eV": 0.09, "least_direct_gap_with_spin_orbit_eV": 0.09}, "ground_state": {"method": "r²SCAN+rVV10", "program": "dft", "energy_above_hull_meV_per_atom": 7, "band_gap_eV": 0.48, "band_gap_with_spin_orbit_eV": 0.0, "magnetic_order": "none"}, "notes_on_the_results": {"notes": ["In so narrow a gap the coupling may have inverted the bands, which this calculation doesn't check."]}, "run_times": {"this_property": ["HSE06 single point with band energies, 2 runs (7 atoms, bands at 6 k-points): 22 s (64 k-points) and 35 s (100 k-points) on 16 vCPUs (AMD EPYC).", "HSE06+SOC single point with band energies, 4 runs (7 atoms, 64 k-points): from 73 s (bands at 1 k-point) to 85 s (bands at 3 k-points) on 32 vCPUs (AMD EPYC), summing to 5.3 min.", "Together these used 3.1 vCPU-hours."]}}